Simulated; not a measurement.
{"formula": "Y5PTe4", "space_group": "I4/mmm", "property": "band gap", "method": {"name": "HSE06, without phonons or spin–orbit coupling, but for the values that name the coupling", "program": "dft", "known_error": "In our tests HSE06 closed several narrow gaps, of up to 0.3 eV, and an optical one of 0.75 eV. A zero can also be false where the real crystal has a lower symmetry."}, "notes": ["The calculation keeps the crystal's symmetry, so it could miss a gap that needs orbitals or charges to order, or atoms to pair."], "structure": {"cell": {"a": 4.217, "c": 31.157}, "sites": [["Y", "2a", 0, 0, 0], ["Y", "4e", 0, 0, 0.211], ["Y", "4e", 0, 0, 0.4143], ["P", "2b", 0, 0, 0.5], ["Te", "4e", 0, 0, 0.102], ["Te", "4e", 0, 0, 0.3098]], "relaxed_in": "r²SCAN+rVV10", "starting_structure": "a guess, made by putting other elements into a known structure and scaling its cell"}, "values": {"band_gap_eV": 0.0, "band_gap_with_spin_orbit_eV": 0.0}, "ground_state": {"method": "r²SCAN+rVV10", "program": "dft", "energy_above_hull_meV_per_atom": 47, "band_gap_eV": 0.0, "band_gap_with_spin_orbit_eV": 0.0, "magnetic_order": "none"}, "notes_on_the_results": {"notes": ["When HSE06 is made self-consistent with spin–orbit coupling, there is still no gap."]}, "run_times": {"this_property": ["HSE06 single point with band energies (10 atoms, 49 k-points, bands at 8 k-points): 25 s on 16 vCPUs (AMD EPYC).", "r²SCAN+SOC single point with band energies (10 atoms, 128 k-points, with a search for the band edges over many further k-points): 36 s on 16 vCPUs (AMD EPYC).", "HSE06+SOC single point with band energies (10 atoms, 49 k-points, bands at 4 k-points): 1.8 min on 32 vCPUs (AMD EPYC).", "r²SCAN single point, 2 runs (10 atoms): 8 s (49 k-points) and 18 s (324 k-points) on 4 vCPUs (AMD EPYC).", "r²SCAN single point with band energies (10 atoms, 200 k-points, bands at 106 k-points): 12 s on 16 vCPUs (AMD EPYC).", "Together these used 78 vCPU-minutes."]}}